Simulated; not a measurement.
{"formula": "Ti8Si", "space_group": "I4/mmm", "property": "optical response and colour of a metal", "method": {"name": "r²SCAN", "program": "dft", "known_error": "In our tests on 21 metals, its reflectance near 633 nm missed the measured one by 4 percentage points in the median, but by 19 to 28 in copper, TiN and AuAl₂, and in an earlier test by 38 in VN."}, "notes": ["The spectrum is that of independent particles, without local fields or spin–orbit coupling. The free electrons' damping isn't calculated, but taken as 0.1 eV. The transitions between bands are smeared by 0.1 eV, and their lifetimes, which would smooth peaks and dips, are left out.", "A reflectance is a flat surface's at normal incidence, and the colour is that of its mirror reflection in daylight. They and ε are means over polarisations. The film is free-standing and has that mean ε, and the sunlight is AM1.5G. The sphere is far smaller than the wavelength, and a value for a range is a mean over photon energy. The dip is the lowest clear local minimum from 390 to 750 nm, and its place is only rough.", "The lowest plasmon is taken as the first energy at which ε₁ rises through zero with an ε₂ under 2, or under 5 if that zero is sharp. The strongest peak of energy loss can lie far higher. Over 8 eV ε₁ often grazes zero, so the plasmon can be many eV wide, and another zero could have counted. Its energy hasn't been tested against measurement."], "structure": {"cell": {"a": 8.666, "c": 3.944}, "sites": [["Ti", "8h", 0.3396, 0.3396, 0], ["Ti", "8i", 0.3288, 0, 0], ["Si", "2a", 0, 0, 0]], "relaxed_in": "r²SCAN", "starting_structure": "a calculated one from the Alexandria database"}, "values": {"unscreened_plasma_energy_of_free_electrons_eV": 2.89, "least_unscreened_plasma_energy_over_polarisations_eV": 2.83, "polarisation_of_plasmon_and_onset": "none, as they are those of the mean ε", "lowest_plasmon_eV": 17.52, "interband_onset_eV": null, "reflectance_percent": {"450 nm": 53, "550 nm": 51, "633 nm": 55, "650 nm": 56}, "permittivity_at_633_nm": {"ε1": -2.2, "ε2": 19}, "dip_in_reflectance": {"wavelength_nm": 540, "reflectance_percent": 51}, "interband_ε2": {"0.5 eV": 111, "0.75 eV": 69, "1 eV": 46, "1.25 eV": 32, "1.5 eV": 25, "2 eV": 18, "3 eV": 17, "5 eV": 6.9}, "plasmonic_quality_−ε1/ε2_at_633_nm": 0.12, "colour_CIELAB": {"L*": 77, "a*": 2, "b*": -1, "C*": 2}, "sunlight_absorbed_by_an_opaque_piece_percent": 39, "daylight_through_a_10_nm_film_percent": 24, "width_of_hyperbolic_range_eV": 0.0, "absorption_of_a_small_sphere_in_water_um2_per_um3": {"400 to 700 nm": 14, "700 to 1350 nm": 5.0}, "mean_interband_ε2_from_800_to_2500_nm": 52}, "ground_state": {"method": "r²SCAN", "program": "dft", "energy_above_hull_meV_per_atom": 78, "magnetic_order": "none"}, "notes_on_the_results": {"notes": ["The free electrons' plasma energy is 2.89 eV (2.8 across c and 3.0 along c). The mean ε₁ first rises through zero at 2.08 eV, but with an ε₂ of 18 that is too damped to count as a plasmon. The lowest zero that is sharp, or has little loss, is the plasmon at 17.52 eV.", "Up to 8 eV, the mean ε₂ of the transitions between bands has a local peak of 6.4 at 6.7 eV. It is already over 1 at 0.3 eV, the lowest energy that is looked at, so no onset is given. A clear window, in which it stays under 1 just above the plasmon, is looked for only where the plasmon lies under 5 eV.", "The absorption of a small sphere of it in water has no strong, clear peak between 0.5 and 5 eV, but rises to 77 μm² per μm³ by 5 eV. The sphere's plasmon needs ε₁ near −3.5 and a small ε₂.", "From 2.42 eV to 2.85 eV, ε₁ is negative for one polarisation and positive for another, and that is the widest of several such stretches. But to count as hyperbolic it has to be larger in size than ε₂ in both, and no such range is 0.05 eV wide. Within that stretch it comes nearest at 2.63 eV, where ε is −2.1 + 18i across c and 2.5 + 20i along c."]}, "run_times": {"this_property": ["r²SCAN single point with independent-particle optics (9 atoms, 375 k-points, 85 empty bands): 11 min on 4 vCPUs (AMD EPYC)."]}}